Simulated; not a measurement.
{"formula": "Y2SnN", "space_group": "P6_3/mmc", "property": "relaxed structure and formation energy", "method": {"name": "r²SCAN", "program": "dft", "known_error": "On compounds other than oxides and halides in our tests, it missed measured formation enthalpies by 0.06 eV per atom and volumes by 1.6% on average. Its competing phases and elements may have used any of our builds. Put on one zero, their energies agreed within 0.13 meV per atom in nine of ten, but about one magnetic run in fifty ended in another state."}, "notes": ["A learned potential took the relaxation's first steps, and DFT finished it. No distortion of lower symmetry was looked for, except any that an order of spins or orbitals brings, so the crystal may be unstable against one.", "The values with spin–orbit coupling rest on a further run, with no atom moved. All the others leave it out.", "The hull is built from a list of measured and predicted phases of these elements, in the same method. Most of those were relaxed by a learned potential and then loosely by DFT, which in a few left the potential's cell as it was.", "In our tests the cohesive energies of 22 transition metals missed by 0.4 eV per atom on average, and a compound carries its elements' errors in proportion.", "The states at the Fermi level are averaged over about 0.1 eV.", "The formation energy is relative to hcp Y (ferromagnetic in r²SCAN, unlike the real metal; the moments lower that metal by about 40 meV per Y atom), grey Sn and N₂ molecules.", "Our list of phases has no other structure of this formula, so none was compared."], "structure": {"cell": {"a": 3.546, "c": 15.278}, "sites": [["Y", "4f", "1/3", "2/3", 0.586], ["Sn", "2c", "1/3", "2/3", 0.25], ["N", "2a", 0, 0, 0]], "relaxed_in": "r²SCAN", "before_relaxation": {"source": "a calculated one from the Alexandria database", "space_group": "P6_3/mmc", "cell": {"a": 3.551, "c": 15.418}, "sites": [["Y", "4f", "1/3", "2/3", 0.5856], ["Sn", "2c", "1/3", "2/3", 0.25], ["N", "2a", 0, 0, 0]]}}, "values": {"formation_energy_eV_per_atom": -1.304, "energy_above_hull_meV_per_atom": 102, "cohesive_energy_eV_per_atom": 5.38, "band_gap_eV": 0.0, "states_at_fermi_level_per_eV_per_atom": 0.29, "unenhanced_sommerfeld_coefficient_mJ_per_K2_per_mol_of_atoms": 0.68, "density_g_per_cm3": 6.2, "volume_Å3_per_atom": 20.79, "magnetic_order": "none", "formation_energy_with_spin_orbit_eV_per_atom": -1.305, "band_gap_with_spin_orbit_eV": 0.0, "states_at_fermi_level_with_spin_orbit_per_eV_per_atom": 0.29, "dimensions_of_bonding": 3, "is_polar": false, "nearest_neighbours_Å": {"Y–N": 2.43, "Y–Sn": 3.24}, "neighbours": {"Y": "3 N at 2.43 Å, 3 Sn at 3.24 Å and 9 Y (3 at 3.33 and 6 at 3.55 Å)", "Sn": "6 Y at 3.24 Å and 6 Sn at 3.55 Å [anticuboctahedron]", "N": "6 Y at 2.43 Å [NY₆ octahedron, angles 86 to 94°]"}, "lowest_mixture_of_other_formulas": [{"formula": "YN", "space_group": "Fm-3m", "share_of_atoms": 0.5, "formation_energy_eV_per_atom": -1.959, "structure_is_from": "the Materials Project"}, {"formula": "YSn", "space_group": "Cmcm", "share_of_atoms": 0.5, "formation_energy_eV_per_atom": -0.853, "structure_is_by_analogy": true}], "energy_above_that_mixture_meV_per_atom": 102}, "notes_on_the_results": {"notes": ["Through its 3 N, Y shares edges with 3 Y, and corners with 9 Y (Y–N–Y 94 to 180°). That count leaves out Sn.", "No lower state came from starting with parallel spins. The first, coarse run had moments, which died in the relaxation."]}, "run_times": {"relaxation_and_ground_state": ["The learned potential PET-MAD, first guess at the structure, which DFT may not use (8 atoms): 12 s on 4 vCPUs (AMD EPYC).", "r²SCAN single point, 5 runs (8 atoms): from 6 s (300 k-points, light settings) to 11 s (784 k-points) on 4 vCPUs (AMD EPYC), summing to 45 s.", "r²SCAN relaxation (8 atoms, 363 k-points, spin-polarised, 5 steps): 8 s on 16 vCPUs (AMD EPYC).", "r²SCAN single point with band energies (8 atoms, 363 k-points, bands at 144 k-points): 15 s on 4 vCPUs (AMD EPYC).", "r²SCAN single point with density of states (8 atoms, 128 k-points, 1,024-point k-mesh for the density of states): 13 s on 4 vCPUs (AMD EPYC).", "r²SCAN+SOC single point with density of states (8 atoms, 128 k-points, 1,024-point k-mesh for the density of states): 16 s on 16 vCPUs (AMD EPYC).", "Together these used 12 vCPU-minutes."]}}